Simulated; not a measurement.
{"formula": "HfNiSn", "space_group": "F-43m", "property": "relaxed structure and ground state", "method": {"name": "vdW-DF-cx", "program": "VASP 6.6.1", "in_general": "The crystal is relaxed with density functional theory in VASP, a plane-wave PAW code, using vdW-DF-cx, a nonlocal van der Waals functional, with spin. DFT starts from a learned potential's guess (PET-MAD or PET-OMat) where that lies near the starting structure, and from the starting structure too where the guess goes far. A few collinear magnetic orders are tried wherever a moment survives, and the relaxation keeps the starting symmetry unless such an order lowers it. All this is at 0 K, for perfectly ordered crystals, without zero-point energy, spin–orbit coupling or a Hubbard U. VASP gives the energies, forces and stresses, and our own optimiser moves the atoms and the cell, with the stress corrected for the finite cutoff."}, "values": {"volume_Å3_per_atom": 18.4, "density_g_per_cm3": 10.7, "formation_energy_eV_per_atom": -0.661, "band_gap_eV": 0.4, "least_direct_gap_eV": 1.1, "magnetic_order": "none"}, "structure": {"cell": {"a": 6.044}, "sites": [["Hf", "4a", 0, 0, 0], ["Ni", "4c", 0.25, 0.25, 0.25], ["Sn", "4b", 0.5, 0.5, 0.5]], "relaxed_in": "vdW-DF-cx", "starting_structure": "a calculated one from the Materials Project", "before_relaxation": {"space_group": "F-43m", "cell": {"a": 6.069}, "sites": [["Hf", "4a", 0, 0, 0], ["Ni", "4c", 0.25, 0.25, 0.25], ["Sn", "4b", 0.5, 0.5, 0.5]]}}, "notes_on_the_results": {"notes": ["Relaxed HfNiSn: space group F-43m, 3 atoms in the primitive cell, 18.40 Å³ per atom, 10.70 g/cm³", "Neighbours: Hf has 4 Ni at 2.62 Å and 6 Sn at 3.02 Å. Ni has 4 Sn at 2.62 Å and 4 Hf at 2.62 Å. Sn has 4 Ni at 2.62 Å and 6 Hf at 3.02 Å.", "Formation energy: −0.661 eV per atom, from hcp Hf (space group P6_3/mmc), ferromagnetic fcc Ni (space group Fm-3m) and white Sn (space group I4_1/amd; vdW-DF-cx puts this form 56 meV per atom lower than grey Sn).", "Magnetism: no moments survive from a start with parallel spins.", "Band gap (vdW-DF-cx): 0.40 eV, indirect, from Γ to X. The least direct gap is 1.10 eV, at X."]}, "run_times": {"this_calculation": ["VASP, vdW-DF-cx single point, 5 runs (3 atoms): from 18 s (6×6×6 k-mesh, light settings) to 50 s (6×6×6 k-mesh, spin-polarised, light settings) on 16 vCPUs, summing to 2.4 min.", "The learned potential PET-OMat, finite-difference Hessian to precondition DFT's relaxation (3 atoms): 10 s on 4 vCPUs (AMD EPYC).", "VASP, vdW-DF-cx relaxation (3 atoms, 6×6×6 k-mesh, 3 steps): 48 s on 16 vCPUs (AMD EPYC).", "VASP, vdW-DF-cx single point with band energies (3 atoms, 7×7×7 k-mesh, bands at 90 k-points): 34 s on 16 vCPUs (Intel Xeon).", "Together these used 60 vCPU-minutes."]}}